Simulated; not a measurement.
{"formula": "CuCdAlTe3", "space_group": "Cm", "property": "point defect", "of": {"defect": "Al on Cu's site"}, "method": {"name": "HSE06 supercell at one k-point, with the atoms held where r²SCAN+rVV10 left them after a search in PBEsol, and corrected for its size", "program": "VASP 6.6.1, with our DFT code for the band gap and the permittivities, our DFT code for the step to the valence-band top, and pydefect 0.10.1 for the correction", "known_error": "This sort of defect wasn't checked systematically, but donors' levels deeper than 0.1 eV were 0.3 eV from measured ones on average, and anion vacancies' 0.5 eV. Any check of this hybrid's levels against measurement, here or in the notes, used r²SCAN's step from the supercell's highest filled level to the valence-band top. None was repeated with the hybrid's own step, which is used here. That step is calculated in our DFT code, and is taken to be the same in VASP."}, "notes": ["Charges from +2 to −4 were calculated, in a supercell of 48 atoms whose images lie 10.7 Å apart. There, at one mean-value k-point, away from Γ, VASP relaxed 29 defect structures with PBEsol, and then, with r²SCAN+rVV10, the best at each charge that the defect held. A relaxation stops, often at its first step in the second functional, once it is predicted to gain under 4 meV more in the first or 8 meV in the second, and that gain is counted. One that runs out of steps may have up to 50 meV left. The size correction (after Kumagai and Oba) uses a static permittivity of 10.5 to 10.7 by axis.", "Only the nearest neighbours are listed, so longer bonds may be left out.", "The remaining notes are on the crystal's structure and ground state.", "r²SCAN+rVV10 puts Cu's and Ag's filled d levels too high, so such a compound's gap is typically 0.6 to 1.1 eV too narrow, and can close."], "caution": "Some of these results are doubtful; see the notes after them.", "structure": {"cell": {"a": 14.451, "b": 4.342, "c": 6.21, "beta": 115.33}, "sites": [["Cu", "2a", 0, 0, 0], ["Cd", "2a", 0.3326, 0, 0.3168], ["Al", "2a", 0.6598, 0, 0.6341], ["Te", "2a", 0.1513, 0, 0.8802], ["Te", "2a", 0.5046, 0, 0.2199], ["Te", "2a", 0.8347, 0, 0.606]], "relaxed_in": "r²SCAN+rVV10", "starting_structure": "a calculated one, made by putting other elements into a structure from the Materials Project or the Crystallography Open Database and relaxing it with the learned potential PET-OMat"}, "values": {"host_band_gap_eV": 1.51, "stable_charges": [2, 0], "transition_levels": [{"charges": "+2/0", "above_valence_band_eV": 1.11, "below_conduction_band_eV": 0.4}]}, "ground_state": {"method": "r²SCAN+rVV10", "program": "our DFT code", "energy_above_hull_meV_per_atom": 16, "magnetic_order": "none"}, "notes_on_the_results": {"notes": ["VASP then ran HSE06 on five of the defect's structures and on the perfect cell, with the atoms held. Those are the states that were stable in r²SCAN or might become so, and the hybrid hasn't tested any other charge. The valence-band top is the perfect cell's highest level, moved by HSE06's own step from its k-point to the true top, and the gap of 1.5 eV is HSE06's by our DFT code. These values leave out spin–orbit coupling, which narrows the ground state's gap by 0.10 eV. The step from the perfect cell's highest filled level to the valence-band top is 0.51 eV, by two HSE06 runs in our DFT code on r²SCAN+rVV10's structures: the perfect supercell at its one k-point, and the crystal's own cell on a k-mesh. Having only one k-point shifts that level, usually downwards through the exact exchange, and counting the step from it cancels that error.", "As the Fermi level rises through the gap, the defect's charge goes from +2 to 0. (+2/0) lies 1.11 eV above the valence-band top and 0.40 eV below the conduction-band bottom. It takes more than one electron at once (negative U), and there the charge +1 lies 0.33 eV higher. No negative state was found to be stable in the gap.", "At a charge of +2, it has 4 Te at 2.62 to 2.66 Å, where Cu had 4 Te at 2.55 to 2.59 Å. At a charge of 0, it has 3 Te at 2.72 to 2.80 Å, 2 Al at 2.80 to 2.89 Å and 1 Cd at 3.26 Å, where Cu had 4 Te at 2.55 to 2.59 Å (of which 1 Te is now 4.12 Å away), and lies 1.7 Å off the site.", "At a charge of −4 at least one starting structure didn't settle, or rearranged the whole cell, and is left out."]}, "run_times": {"this_property": ["Our DFT code, r²SCAN single point, 2 runs (6 atoms): 11 s (48 k-points) and 22 s (243 k-points) on 4 vCPUs (AMD EPYC).", "Our DFT code, r²SCAN single point with band energies, 3 runs (6 atoms): from 10 s (48 k-points, bands at 5 k-points) to 23 s (48 k-points, bands at 110 k-points) on 4 vCPUs (AMD EPYC), summing to 46 s.", "Our DFT code, HSE06 single point with band energies (6 atoms, 72 k-points, bands at 1 k-point): 59 s on 16 vCPUs (AMD EPYC).", "Our DFT code, r²SCAN DFPT Γ-point phonons, permittivity and Born charges with their ground state (6 atoms, 135 k-points, further k-points of its own for the field's response): 52 s on 16 vCPUs (AMD EPYC).", "pydefect, finite-size charge corrections, 41 runs: 2 to 3 s each on 4 vCPUs, summing to 88 s.", "Our DFT code, HSE06 single point of the perfect supercell for the step to the valence-band top (48 atoms, 1 k-point): 47 s on 16 vCPUs (Intel Xeon).", "Our DFT code, HSE06 single point with band edges for the step to the valence-band top (6 atoms, 120 k-points): 40 s on 16 vCPUs (Intel Xeon).", "Its runs, timed or not, include those on the perfect crystal, and the semilocal search for the defect's structures."]}}